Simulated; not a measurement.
{"subject": "Diffusion of one Pd adatom at an A step (with a square microfacet) of Zn(0001)", "series": ["Adatoms at an A step (with a square microfacet) of Zn(0001), in which the adatom changes", "Pd adatoms at an A step (with a square microfacet) of metals' close-packed faces, in which the substrate's metal changes"], "substrate": "The cell has Zn₁₀₈ and one adatom, in 7.78 × 18.63 Å at 90°, and is 25.7 Å high. It was cut from the hcp crystal (a = 2.594 Å in r²SCAN+rVV10, and r²SCAN+rVV10's c/a of 1.881), with close-packed rows along x, and its lowest 54 atoms are held. The slab is the vicinal (1 0 -1 8) face, whose straight steps have no kinks and lie only four or five rows apart. The clean slab was relaxed in each semilocal method, also from one random shake, which found nothing lower by over 0.02 eV. No other reconstruction was tried, whatever the real face does.", "method": {"r²SCAN+rVV10": "Plane-wave PAW in the DFT code, with a cutoff of 450 eV (the middle of a smooth one), 4 × 2 k-points shifted off Γ, Gaussian smearing of 0.15 eV extrapolated to zero, and a dipole correction. Sites and saddles were run without spin, unless a test of each found a lower magnetic state. Each site and saddle is converged to 0.03 eV/Å on DFT's own forces, and each saddle's DFT curvature along its path is negative or nearly zero, unless a doubt says otherwise. Forces had an SCF tolerance of 1e-6 eV an atom, which is looser than the default. Each energy had the default, and the program's search for lower electronic states.", "PBEsol": "Converged in the same way at its own lattice constant (+0.1%), with a cutoff of 420 eV. Its points began at r²SCAN+rVV10's, and it had no search of its own for other sites or paths.", "RPBE": "Converged in the same way at its own lattice constant (+3.2%), with a cutoff of 420 eV. Its points began at r²SCAN+rVV10's, and it had no search of its own for other sites or paths.", "search": "The learned potential PET-MAD-S v1.6.0 and then PET-OMAD-S v1.0.0, corrected to this case's 19 r²SCAN+rVV10 points, proposed the structures. From 18 unlike places it found 2 sites and traced 1 path between sites. Exchange with the surface's atoms isn't covered. Every energy here is DFT's, but which sites a saddle joins, and the stability of each point in other directions, rest on that corrected potential.", "left_out": "The energies have no zero-point or thermal part, and no spin–orbit coupling. The cell is neutral, and the surface has no defects but those named."}, "known_errors": ["Against 5 measured barriers along steps, r²SCAN+rVV10's median error is 35% (0.27 eV), and against 10 measured Ehrlich–Schwoebel barriers it is 0.15 eV (120% of their mean size), with 0.68 eV the worst. PBEsol's are 39% and 136%, and RPBE's 30% and 98%. Always guessing the median measured value would err by 18% and 0.05 eV (44%), so both miss our marks. It was noticed afterwards that one measured descent probably counts from a trap at the step's brink. Counted so, r²SCAN+rVV10's median error falls to 0.10 eV (85%), which still misses. Real steps have kinks, at which descent can be easier. On flat faces, mostly of metals, r²SCAN+rVV10's barriers have a median error of 26% against 87 measurements, which misses our mark of 20%.", "Against 26 measured adsorption energies of metal atoms, nearly all on metals, r²SCAN+rVV10's median error is 26% (0.53 eV; always guessing the measured median gives 15%), and it binds too strongly in 21. That misses our mark of 10%.", "A harder search from other starts, begun on another potential, was made for 7 random cases of this sort (1 slower one had not ended, and may do worse). It changed none of 27 barriers by over 0.03 eV, and 1 more had a value in only one of the searches. Rearranged structures are only met by chance, and it met one over 0.1 eV below the usual search's lowest in none of those cases.", "In 4 random cases at steps, one more layer with a finer k-mesh and more vacuum changed barriers by a mean of 0.02 eV (4% of their mean size) and at most 0.05 eV, and adsorption energies by a mean of 0.01 eV (1% or less of their mean size) and at most 0.01 eV. It changed one case's Ehrlich–Schwoebel barriers by more, from +0.09 to -0.06 eV by a hop, and from -0.07 to -0.16 by exchange. Wider terraces weren't tried. "], "meanings": "An adsorption energy is from the clean slab and the free atom, and is negative where the atom binds. The terrace's hop runs along the step, between the first and second rows behind the edge's own. A barrier for descending counts from the lowest site at the brink, or from the terrace's if the brink has none. An Ehrlich–Schwoebel barrier is the descent's saddle less that of the terrace's hop. In an exchange the adatom takes the place of an atom of the edge, and pushes it out to the step's foot. Exchange on the terrace and along the foot isn't covered, though on some (100) faces it is the terrace's easier move.", "doubts": ["Some of these results are doubtful; see the notes after them."], "energies_eV": {"barrier for hopping along the step's foot": {"r²SCAN+rVV10": 0.236, "PBEsol": 0.214, "RPBE": 0.173}, "adsorption energy at the step's foot": {"r²SCAN+rVV10": -4.595, "PBEsol": -4.591, "RPBE": -3.465}, "adsorption energy in the rearranged structure": {"r²SCAN+rVV10": -4.913}}, "not_found": ["r²SCAN+rVV10 has no barrier for hopping on the terrace, as its search found no stable site or no path for that.", "r²SCAN+rVV10 has no barrier for descending by a hop, as its search found no stable site or no path for that."], "agreement_between_methods": ["The barrier for hopping along the step's foot spans 0.063 eV among these 3 methods, or 30% of their mean size.", "The adsorption energy at the step's foot spans 1.130 eV among these 3 methods, or 27% of their mean size.", "They agree on the sign of each energy that more than one of them gives."], "rates_per_second": {"about": "At 25, 100, 250 and 400 °C, for crossing one copy of that saddle from the site that its barrier counts from, by transition-state theory with no tunnelling or recrossing. The prefactors haven't been checked against measurements, and an error of 0.1 eV in a barrier changes a rate 49-fold at 25 °C and 5.6-fold at 400 °C.", "hopping along the step's foot": {"prefactor": "6.2e12, 7.8e12, 1.1e13, 1.4e13 (assumed to be kT/h, so these rates may be tenfold off or more)", "note": "The barrier is under 3 kT from 400 °C in RPBE. The motion is then no longer by separate hops, and the rate is only a scale.", "r²SCAN+rVV10": "6.4e8, 5.0e9, 5.8e10, 2.4e11", "PBEsol": "1.5e9, 1.0e10, 9.5e10, 3.5e11", "RPBE": "7.4e9, 3.6e10, 2.3e11, 7.1e11", "fastest_over_slowest": "12, 7.1, 4, 3"}}, "sites_and_saddles_in_r²SCAN+rVV10": {"site at the step's foot": {"nearest_neighbours_A": "2 Zn at 2.49, 2 Zn at 2.51, 1 Zn at 2.58", "distance_beyond_the_edge's_row_A": 2.26, "height_over_the_edge's_row_A": -0.19, "most_displaced_atom_of_the_slab": "Zn, by 0.25 Å", "adatom's_Bader_charge_e": -0.48, "adatom's_Hirshfeld_moment_muB": 0.0, "change_in_the_work_function_eV": 0.02, "atoms_around_the_adatom_A": "Pd 0.00 0.00 0.00; Zn -1.36 -0.03 -2.08; Zn 1.36 -0.03 -2.09; Zn 1.32 -2.12 -0.24; Zn -1.33 -2.12 -0.23; Zn 0.00 2.16 -1.41; Zn 0.00 -2.21 -2.70; Zn 2.59 2.11 -1.39; Zn -2.60 2.11 -1.39"}, "saddle along the step's foot": {"nearest_neighbours_A": "1 Zn at 2.37, 1 Zn at 2.49, 1 Zn at 2.59, 1 Zn at 2.60, 1 Zn at 2.74, 1 Zn at 2.75", "distance_beyond_the_edge's_row_A": 2.48, "height_over_the_edge's_row_A": -0.42, "most_displaced_atom_of_the_slab": "Zn, by 0.67 Å", "adatom's_Bader_charge_e": -0.49, "adatom's_Hirshfeld_moment_muB": 0.0, "change_in_the_work_function_eV": 0.03, "adatom's_rough_share_of_the_motion_along_the_path": 0.31, "atoms_around_the_adatom_A": "Pd 0.00 0.00 0.00; Zn 0.01 -0.28 -2.35; Zn 0.02 -2.49 -0.05; Zn -1.30 1.93 -1.14; Zn 1.31 1.93 -1.14; Zn -2.51 -0.30 -1.05; Zn 2.52 -0.30 -1.05; Zn -2.57 -2.56 -0.04; Zn 2.61 -2.56 -0.04; Zn -1.31 -2.45 -2.50; Zn 1.34 -2.45 -2.50; Zn 0.01 4.09 -0.71"}, "rearranged structure": {"nearest_neighbours_A": "1 Zn at 2.52, 1 Zn at 2.57, 2 Zn at 2.58, 2 Zn at 2.59, 1 Zn at 2.64, 1 Zn at 2.66", "distance_beyond_the_edge's_row_A": 0.07, "height_over_the_edge's_row_A": -0.13, "most_displaced_atom_of_the_slab": "Zn, by 2.58 Å, with its neighbours 1 Zn at 2.51, 1 Pd at 2.52, 1 Zn at 2.62, 1 Zn at 2.63, 1 Zn at 2.65 Å", "adatom's_Bader_charge_e": -0.61, "adatom's_Hirshfeld_moment_muB": 0.0, "change_in_the_work_function_eV": 0.04, "atoms_around_the_adatom_A": "Pd 0.00 0.00 0.00; Zn 1.32 2.04 0.66; Zn -1.31 -0.07 -2.21; Zn 1.28 -2.23 -0.12; Zn -2.57 -0.08 0.22; Zn 1.34 -0.07 -2.21; Zn -1.27 -2.25 -0.06; Zn 2.63 -0.07 0.29; Zn -0.03 2.13 -1.59; Zn 0.01 -2.30 -2.68; Zn -2.57 2.06 -1.31; Zn 2.66 2.12 -1.62"}}, "clean_surface": {"work_function_eV": {"r²SCAN+rVV10": 4.3, "PBEsol": 4.27, "RPBE": 3.96}}, "free_atom": {"moment_muB": {"r²SCAN+rVV10": 0.0, "PBEsol": 0.0, "RPBE": 0.0}}, "notes_on_the_results": {"doubts": ["r²SCAN+rVV10 converged on a lower saddle than the one given, which the search's last paths don't include, so it may have missed a lower route.", "The search met a structure in which the atom has gone beneath the surface, or displaced or reacted with its atoms, and which is 0.32 eV lower in r²SCAN+rVV10. So any barriers are those of a metastable adatom, and the barrier to that structure, which wasn't calculated, may be lower."]}, "run_times": ["r²SCAN+rVV10 relaxation of a bulk metal in the DFT code (2 atoms): 10 s on 8 vCPUs (AMD EPYC).", "r²SCAN+rVV10 relaxation of a clean slab (108 atoms): 30 s on one H100.", "search for sites and paths on the learned potential PET-MAD-S v1.6.0 (109 atoms): 1,070 s on 8 vCPUs (AMD EPYC).", "r²SCAN+rVV10 single points that steer the search in the DFT code, 6 runs (109 atoms): 13 to 25 s each on one H100.", "search for sites and paths on the learned potential PET-OMAD-S v1.0.0, corrected to the DFT points so far, 3 runs (109 atoms): 114 to 181 s each on 8 vCPUs (AMD EPYC, Intel Xeon).", "r²SCAN+rVV10 points that settle a minimum, and its search for lower states, in the DFT code, 2 runs (109 atoms): 29 to 31 s each on one H100.", "r²SCAN+rVV10 points that settle a saddle, and its search for lower states, in the DFT code, 2 runs (109 atoms): 40 to 45 s each on one H100.", "r²SCAN+rVV10 single point of a clean slab, with the search for lower states, in the DFT code (108 atoms): 27 s on one H100.", "r²SCAN+rVV10 states of a free atom in the DFT code (1 atoms): 108 s on 8 vCPUs (AMD EPYC).", "PBEsol relaxation of a bulk metal in the DFT code (2 atoms): 8 s on 8 vCPUs (AMD EPYC).", "PBEsol relaxation of a clean slab, 2 runs (108 atoms): 9 to 20 s each on one H100.", "PBEsol single point of a clean slab, with the search for lower states, in the DFT code (108 atoms): 20 s on one H100.", "PBEsol states of a free atom in the DFT code (1 atoms): 14 s on 8 vCPUs (AMD EPYC).", "PBEsol points that settle a minimum, and its search for lower states, in the DFT code (109 atoms): 26 s on one H100.", "PBEsol points that settle a saddle, and its search for lower states, in the DFT code (109 atoms): 28 s on one H100.", "RPBE relaxation of a bulk metal in the DFT code (2 atoms): 8 s on 8 vCPUs (AMD EPYC).", "RPBE relaxation of a clean slab, 2 runs (108 atoms): 11 to 21 s each on one H100.", "RPBE single point of a clean slab, with the search for lower states, in the DFT code (108 atoms): 20 s on one H100.", "RPBE states of a free atom in the DFT code (1 atoms): 18 s on 8 vCPUs (AMD EPYC).", "RPBE points that settle a minimum, and its search for lower states, in the DFT code (109 atoms): 36 s on one H100.", "RPBE points that settle a saddle, and its search for lower states, in the DFT code (109 atoms): 46 s on one H100."]}